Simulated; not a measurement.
{"formula": "InTiF4", "space_group": "C2/c", "property": "effective masses", "method": {"name": "r²SCAN+U without spin–orbit coupling or phonons, as the bare bands' conductivity masses, averaged over each edge's carriers at 300 K", "program": "The DFT code and BoltzTraP2 26.3.1"}, "notes": ["A carrier's mass is the harmonic mean over directions.", "The distance to the next band is the least at one k-point, among the states within 0.1 eV of the edge.", "A density-of-states mass is that of one band with both spins which would hold as many carriers.", "Spin–orbit coupling on its heavy atoms can change the masses markedly.", "The moments are held in their order, which a real crystal may have lost at 300 K. Another order, even of nearly the same energy, can halve or double a heavy mass.", "Values are capped at 50 mₑ. A heavier mass is only rough, and the interpolation's noise can make it far too light.", "These masses can depend strongly on the U, and with the same U two codes differed by a quarter in one of our tests. Real carriers in such a crystal may hop as small polarons, which are left out.", "Coordinates of k are in the reciprocal axes of the conventional cell.", "The remaining notes are on the crystal's structure and ground state.", "In our tests on five chlorides and bromides, the gap in r²SCAN with a U was up to 1.5 eV too narrow. We have tested no fluoride, whose gap may be several eV too narrow.", "r²SCAN+U can choose the wrong magnetic order, or give one to a crystal that really has none.", "A U can give moments to a compound with one d electron that really has none, as it does the metal SrVO₃, and VO₂, whose ions really pair."], "caution": "Some of these results are doubtful; see the notes after them.", "values": {"electron_mass_mₑ": 15, "electron_masses_by_direction_mₑ": {"at 4° from c": 11, "along b": 11, "at 4° from the normal to the bc plane": "over 50"}, "electron_density_of_states_mass_mₑ": 9.9, "effective_density_of_conduction_states_at_300_K_per_cm3": 7.8e+20, "conduction_bottom_at": "Γ", "distance_to_the_next_conduction_band_of_its_spin_eV": 0.0, "distance_to_the_conduction_bottom_of_the_other_spin_eV": 0.52, "hole_mass_mₑ": 6.2, "hole_masses_by_direction_mₑ": {"along b": 4.2, "at 3° from c": 4.5, "at 3° from the normal to the bc plane": 40}, "hole_density_of_states_mass_mₑ": 3.8, "effective_density_of_valence_states_at_300_K_per_cm3": 1.8e+20, "valence_top_at": "zone-boundary point k = (1, 0, 0)", "distance_to_the_next_valence_band_of_its_spin_eV": 0.42, "distance_to_the_valence_top_of_the_other_spin_eV": 0.78}, "structure": {"cell": {"a": 13.225, "b": 5.167, "c": 5.621, "beta": 107.71}, "sites": [["In", "4e", 0, 0.2304, 0.25], ["Ti", "4c", 0.25, 0.25, 0], ["F", "8f", 0.1102, 0.3936, 0.9392], ["F", "8f", 0.207, 0.0546, 0.6734]], "relaxed_in": "r²SCAN+U (U = 1.4 eV on Ti)", "starting_structure": "a calculated one from the Open Quantum Materials Database"}, "ground_state": {"method": "r²SCAN+U", "program": "dft", "energy_above_hull_meV_per_atom": 0, "magnetic_order": "ferromagnetic", "kind_of_order_is_decided_in_this_method": false}, "notes_on_the_results": {"notes": ["The conduction band comes within 0.02 eV of its bottom at the zone-boundary point k = (1, 0, 0) too.", "Electrons, whose edge lies at Γ: 10.7 mₑ at 4° from c, 11.2 along b and 88 at 4° from the normal to the bc plane, with a harmonic mean of 15.4. Their band comes within 0.02 eV of that edge at the zone-boundary point k = (1, 0, 0), where the gap counts as direct. Their density-of-states mass, that of one band with both spins which would hold as many carriers as all their valleys do, is 9.90 mₑ. At the edge's own wavevector, the next band of its spin lies 0.06 eV higher. Among the states within 0.1 eV of the edge, that vertical distance falls to zero. The other spin's edge lies about 0.52 eV higher.", "HSE06 puts a band edge in another valley, so the masses may differ from these.", "The gap of these bands, 1.77 eV, is well under HSE06's, 3.00, but HSE06 can overstate the gaps of such compounds, so either may be the nearer.", "The remaining notes are on the crystal's structure and ground state.", "The magnetic order is undecided, since the lowest states are too close to rank with confidence."], "on_the_method": {"known_error": "We have no test on magnets or on bands as narrow as its electrons' and holes', whose masses depend strongly on the functional and the U, and whose real carriers often hop as small polarons."}}, "run_times": {"this_property": ["r²SCAN+U single point with band energies, 5 runs (12 atoms, 256 k-points, spin-polarised): from 14 s (bands at 82 k-points) to 38 s (bands at 320 k-points) on 16 vCPUs (AMD EPYC), summing to 1.9 min.", "BoltzTraP2, band interpolation and Boltzmann transport (12 atoms, 6 bands, 435 irreducible k-points): 9 s on 4 vCPUs (AMD EPYC).", "Together these used 30 vCPU-minutes."]}}